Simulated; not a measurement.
{"formula": "MgPtSc2O6", "space_group": "R-3", "property": "electric field gradients and quadrupole couplings", "method": {"name": "r²SCAN", "program": "dft", "known_error": "In our tests on 74 crystals, 83 quadrupole couplings of various elements lay typically 10% from the measured ones, and within 25% four times in five, though small ones can be far off."}, "notes": ["The gradients are for atoms at rest. Vzz is the tensor's principal value of largest size. A coupling is the size of eQVzz/h, for the isotope's tabulated quadrupole moment Q (Stone, IAEA, INDC(NDS)-0833, 2021).", "Spin–orbit coupling is left out, which can move the gradients at and beside Pt. In our tests it moved some heavy elements' by next to nothing, and Bi's in Bi₂Se₃ by over half.", "The remaining notes are on the crystal's structure and ground state.", "In our tests on compounds of Rh, Ir, Pd, Pt or Au with oxygen or a halogen, the gap in r²SCAN was typically 30 to 50% narrower than HSE06's, which may itself be too wide."], "structure": {"cell": {"a": 5.329, "c": 13.891}, "sites": [["Mg", "3a", 0, 0, 0], ["Pt", "3b", 0, 0, 0.5], ["Sc", "6c", 0, 0, 0.2925], ["O", "18f", 0.0251, 0.3049, 0.5919]], "relaxed_in": "r²SCAN", "starting_structure": "a calculated one from the Alexandria database"}, "values": {"sites": {"Mg": {"Vzz_1e21_V_per_m2": 0.52, "asymmetry": 0.0, "isotope": "25Mg", "quadrupole_coupling_size_MHz": 2.51, "highest_NQR_line_MHz": 0.754}, "Pt": {"Vzz_1e21_V_per_m2": null}, "Sc": {"Vzz_1e21_V_per_m2": 6.16, "asymmetry": 0.0, "Vzz_axis": "along c", "isotope": "45Sc", "quadrupole_coupling_size_MHz": 32.8, "highest_NQR_line_MHz": 7.02}, "O": {"Vzz_1e21_V_per_m2": 10.8, "asymmetry": 0.14, "isotope": "17O", "quadrupole_coupling_size_MHz": 6.66, "highest_NQR_line_MHz": 1.99}}}, "ground_state": {"method": "r²SCAN", "program": "dft", "energy_above_hull_meV_per_atom": 105, "magnetic_order": "none"}, "notes_on_the_results": {"notes": ["In 10²¹ V/m², Vzz comes out as +1.23 (asymmetry 0.00) at Pt. That isn't given as a value, since it's what is left of large parts that cancel, on which our codes have disagreed."]}, "run_times": {"this_property": ["r²SCAN single point with electric field gradients (10 atoms, 7×7×7 k-mesh): 9 s on 4 vCPUs (AMD EPYC)."]}}